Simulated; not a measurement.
{"formula": "Ba4BiTe2Br", "space_group": "I4/mmm", "property": "refractive index and optical absorption", "method": {"name": "r²SCAN with spin–orbit coupling, by independent particles, with the shift that would give HSE06's gap without the coupling, and without excitons, local fields or phonons", "program": "dft", "known_error": "In our tests it missed 15 measured gaps of compounds of Tl, Pb or Bi by 0.4 eV on average, mostly too low, and eight refractive indices were 4% too high."}, "notes": ["Each transition is smeared by 0.1 eV, which limits how well an onset is placed.", "The remaining notes are on the crystal's structure and ground state.", "The ground state's two gaps alone don't show whether spin–orbit coupling has inverted the bands.", "Without spin–orbit coupling, the gap in r²SCAN+rVV10 of a compound of Pb, Bi or Po can be far wider than the real one, as it is in PbTe and Bi₂Te₃.", "With spin–orbit coupling a gap in r²SCAN+rVV10 is usually too narrow, unless the bands are inverted, so it needn't be nearer the real one than the gap without."], "structure": {"cell": {"a": 6.984, "c": 14.032}, "sites": [["Ba", "4c", 0, 0.5, 0], ["Ba", "4e", 0, 0, 0.2445], ["Bi", "2a", 0, 0, 0], ["Te", "4d", 0, 0.5, 0.25], ["Br", "2b", 0, 0, 0.5]], "relaxed_in": "r²SCAN+rVV10", "starting_structure": "a calculated one from the Alexandria database"}, "values": {"refractive_index_at_long_wavelengths": 2.64, "electronic_permittivity": 6.95, "refractive_index_at_589_nm": 2.74, "refractive_index_at_589_nm_by_polarisation": {"across c": 2.77, "along c": 2.67}, "birefringence_at_long_wavelengths": 0.12, "birefringence_at_589_nm": 0.101, "abbe_number": null, "onset_of_direct_absorption_at_1_per_μm_eV": 0.79, "onset_above_band_gap_eV": 0.17, "onset_of_direct_absorption_at_10_per_μm_eV": 2.11, "direct_absorption_at_589_nm_per_μm": 9.9, "efficiency_of_an_ideal_solar_cell_0.5_μm_thick_by_direct_absorption_percent": 17.9}, "ground_state": {"method": "r²SCAN+rVV10", "program": "dft", "energy_above_hull_meV_per_atom": 20, "magnetic_order": "none"}, "notes_on_the_results": {"notes": ["Every transition is moved up by 0.26 eV, which without the coupling would make the least direct gap 1.04 eV, as in HSE06. The coupling narrows r²SCAN's least direct gap by 0.41 eV, to 0.36 eV, which the shift makes 0.63 eV. It narrows r²SCAN's band gap by 0.40 eV, and the same change turns the 1.02 eV in HSE06 into 0.62 eV.", "Some polarisation reaches 1 per μm at 0.65 eV, and at 0.92 eV all of them do, a spread of 0.27 eV. By axis, it is first reached at 0.92 eV across c and 0.65 eV along c.", "Up to 8 eV, the mean ε₂, smoothed by 0.1 eV, has a peak of 6.6 at 5.4 eV.", "Light of 589 nm lies above the direct gap, so the index there is the real part of a complex one, which we haven't tested and which can change fast with the wavelength. The mean index doesn't rise from 656 nm to 486, where it is 2.71 and 2.64, so it has no Abbe number.", "Sunlight (AM1.5G) offers 61.7 mA/cm² above the band gap of 0.62 eV, of which a film 500 nm thick on a mirror, with no reflection at its front, absorbs 56.6. With only the radiative loss of a perfect absorber with that gap, a film's efficiency would be 17.9%.", "Without the coupling, by the same functional and shift, absorption would reach 1 per μm at 1.10 eV, which is 0.08 eV above its band gap of 1.02 eV; the spread between polarisations would be 0.22 eV; at 589 nm the absorption would be 8.7 per μm and the index 2.72; a film's efficiency would be 29.1%."]}, "run_times": {"this_property": ["r²SCAN single point, 2 runs (8 atoms): 9 s (147 k-points) and 11 s (32 k-points) on 4 vCPUs.", "r²SCAN single point with band energies, 2 runs (8 atoms, 75 k-points): 18 s (bands at 11 k-points) and 43 s (bands at 62 k-points) on 4 vCPUs (Intel Xeon).", "HSE06 single point with band energies (8 atoms, 75 k-points, bands at 3 k-points): 26 s on 16 vCPUs (Intel Xeon).", "r²SCAN+SOC single point with band energies (8 atoms, 75 k-points, with a search for the band edges over many further k-points): 17 s on 16 vCPUs (Intel Xeon).", "r²SCAN+SOC ground state and band symmetries (8 atoms, 4×4×4 k-mesh): 67 s on 16 vCPUs (Intel Xeon).", "r²SCAN+SOC single point with independent-particle optics (8 atoms, 147 k-points, 3,969-point k-mesh for the optics, 248 bands): 6.1 min on 16 vCPUs (AMD EPYC).", "r²SCAN single point with independent-particle optics (8 atoms, 147 k-points, 3,969-point k-mesh for the optics, 124 bands): 84 s on 16 vCPUs (Intel Xeon).", "r²SCAN single point with independent-particle optics (8 atoms, 5×5×5 k-mesh, 124 bands, k·p interpolation between the k-points): 96 s on 4 vCPUs (Intel Xeon).", "Together these used 2.7 vCPU-hours."]}}